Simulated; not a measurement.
{"series": "Monolayers with H as an interstitial", "what_changes": "the host", "about": "These values are gathered from the members' own records, and the series may have further members that aren't given here. A pair of members is compared in the methods that have both. The methods disagree on it if two put it in opposite orders, each by more than any stated margin, and it's otherwise too close to tell if one is within that margin. Signs are counted likewise. A percentage is null where the mean size is within the margin. Agreement between methods doesn't show that they're right.", "quantities": [{"quantity": "the neutral defect's formation energy, with every element from its own phase, in eV", "methods_and_checks": ["Plane-wave DFT, of single defects or pairs in free-standing monolayers, in cells of 72 to 252 sites at Γ, with no spin–orbit coupling. Each charge's lowest shape and spin was searched for, and charged cells are corrected to a lone defect. HSE06, r²SCAN+rVV10 and rev-vdW-DF2 are relaxed on their own lattices. The screened hybrid, whose exact exchange follows the sheet's screening, is a single point on HSE06's structure. X_Y is X on a site of Y, v a vacancy, ad an adatom and i an interstitial. The levels missed their lab check, by about 15% of the gap against 12 that were measured on substrates, and ordered those no better than chance. HSE06's type of doping was right in 24 of 26 cases. No formation energy was checked against a measurement."], "members": [{"member": "H_i in MoS₂", "note": "At the charge 0 the same atoms were 0.2 eV lower as another defect, in HSE06, which isn't counted.", "HSE06": 1.85, "r²SCAN+rVV10": 1.76, "rev-vdW-DF2": 1.76}, {"member": "H_i in WS₂", "note": "At the charge 0 the same atoms were 0.1 eV lower as another defect, in HSE06, which isn't counted.", "HSE06": 2.06, "r²SCAN+rVV10": 1.95, "rev-vdW-DF2": 1.91}, {"member": "H_i in WSe₂", "HSE06": 1.45, "r²SCAN+rVV10": 1.38, "rev-vdW-DF2": 1.37}, {"member": "H_i in MoSe₂", "HSE06": 1.29, "r²SCAN+rVV10": 1.27, "rev-vdW-DF2": 1.28}, {"member": "H_i in MoTe₂", "HSE06": 0.65, "r²SCAN+rVV10": 0.7, "rev-vdW-DF2": 0.77}, {"member": "H_i in InSe", "note": "At the charge 0, r²SCAN+rVV10 has another shape or spin than HSE06, and rev-vdW-DF2 starts from that.", "HSE06": 1.54, "r²SCAN+rVV10": 1.51, "rev-vdW-DF2": 1.51}, {"member": "H_i in ZrS₂", "note": "A carrier spreads over the cell, so this value depends on the cell's size. In r²SCAN+rVV10 it moves by +0.09 eV from Γ to the zone's boundary. At the charge 0 the same atoms were 0.9 eV lower as another defect, in HSE06, which isn't counted.", "HSE06": 1.81, "r²SCAN+rVV10": 1.65, "rev-vdW-DF2": 1.5}, {"member": "H_i in HfSe₂", "note": "A carrier spreads over the cell, so this value depends on the cell's size. In r²SCAN+rVV10 it moves by +0.30 eV from Γ to the zone's boundary. At the charge 0 the same atoms were 0.4 eV lower as another defect, in HSE06, which isn't counted.", "HSE06": 1.7, "r²SCAN+rVV10": 1.45, "rev-vdW-DF2": 1.06}, {"member": "H_i in ZrSe₂", "note": "A carrier spreads over the cell, so this value depends on the cell's size. In r²SCAN+rVV10 it moves by +0.29 eV from Γ to the zone's boundary. At the charge 0 the same atoms were 0.6 eV lower as another defect, in HSE06, which isn't counted.", "HSE06": 1.57, "r²SCAN+rVV10": 1.37, "rev-vdW-DF2": 0.97}, {"member": "H_i in PtSe₂", "HSE06": 0.97, "r²SCAN+rVV10": 0.93, "rev-vdW-DF2": 0.93}, {"member": "H_i in PtS₂", "note": "At the charge 0 the same atoms were 2.5 eV lower as another defect, in HSE06, which isn't counted.", "HSE06": 3.22, "r²SCAN+rVV10": 2.89, "rev-vdW-DF2": 2.71}, {"member": "H_i in GaSe", "HSE06": 1.67, "r²SCAN+rVV10": 1.56, "rev-vdW-DF2": 1.55}, {"member": "H_i in GaS", "HSE06": 1.69, "r²SCAN+rVV10": 1.59, "rev-vdW-DF2": 1.6}, {"member": "H_i in GaTe", "HSE06": 1.39, "r²SCAN+rVV10": 1.37, "rev-vdW-DF2": 1.18}, {"member": "H_i in MoSSe", "HSE06": 1.54, "r²SCAN+rVV10": 1.48, "rev-vdW-DF2": 1.47}, {"member": "H_i in WSSe", "HSE06": 1.72, "r²SCAN+rVV10": 1.64, "rev-vdW-DF2": 1.6}, {"member": "H_i in WTe₂", "HSE06": 0.7, "r²SCAN+rVV10": 0.7, "rev-vdW-DF2": 0.75}], "agreement": {"margin": 0.1, "all methods": {"on_each_member's_sign": {"agree": 17, "disagree": 0}, "on_each_pair's_order": {"agree": 100, "disagree": 8, "too_close_to_tell": 28}}, "r²SCAN+rVV10 against HSE06": {"on_each_member's_sign": {"agree": 17, "disagree": 0}, "on_each_pair's_order": {"agree": 106, "disagree": 0, "too_close_to_tell": 30}, "mean_difference": -0.0953, "mean_absolute_difference_as_percent_of_the_mean_size": 6.4, "mean_absolute_difference_in_changes_between_members_as_percent_of_their_mean_size": 17.8}, "rev-vdW-DF2 against HSE06": {"on_each_member's_sign": {"agree": 17, "disagree": 0}, "on_each_pair's_order": {"agree": 100, "disagree": 8, "too_close_to_tell": 28}, "mean_difference": -0.171, "mean_absolute_difference_as_percent_of_the_mean_size": 12.1, "mean_absolute_difference_in_changes_between_members_as_percent_of_their_mean_size": 39.7}}}, {"quantity": "the (+1/0) level, in eV above the middle of each method's own gap"}, {"quantity": "the (0/-1) level, in eV above the middle of each method's own gap"}]}